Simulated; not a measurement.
{"material": "amorphous SiO₂/largely crystalline HfO₂ with an oxide layer of Bi, at 10.9×10¹⁴ cations/cm²", "family": "thinner and thicker dipole layers between amorphous silica and largely crystalline hafnia", "design": {"dopant": "Bi", "codopant": null, "share": 50, "cations": 12}, "added_cations_1e14_per_cm2": {"Bi": 10.88}, "method": "Learned potentials made this structure. NEP89 quenched the two films, and PET-MAD relaxed them, and then, with every mass set to 25 u, melted the middle of the stack at 5000 K, held it at 3200 K for 4.5 ps, cooled it to 1400 K in 9 ps and then to 100 K, and relaxed it. r²SCAN at 500 eV (PAW, Γ point, dipole correction) then relaxed it for up to 12 steps, towards 0.12 eV/Å. Atoms tagged 0 stayed where the potentials put them, and those tagged 2 moved as one body. The undoped stacks' and crystalline oxides' values were calculated beforehand in the DFT code, with the same PAW files. A threshold shift is the vacuum step of a blank, which is the same stack with a layer of HfO₂, less this stack's. The blank's layer has as many cations as this one. What HSE06 adds to the blank is taken from a blank with eight. No cell was tested for whether bonds still join the silica to the hafnia.", "check_against_measurements": "At this dose the method failed its check. With La, Al and Y, mean shifts from the blank were 0.37 V off, where predicting no shift gives 0.29, though the three came out in the measured order. From the stack with no layer, which wasn't the check's zero, they were 0.20 V off. The measured values were interpolated or scaled from other doses, and the other elements and quantities are unchecked at this one. No measured shift was compared for Bi.", "limits": "There is no silicon channel, gate metal or fixed charge, and the layer was put at the interface by hand. The potentials have no explicit long-range electrostatics. PET-MAD's energies favour large dipoles more than r²SCAN's do, so it probably exaggerates differences between layers. The slab's free faces can set its gap. The melt's height is fixed by an assumed volume for each oxide, which the added thickness mostly repeats.", "note": "This is one small glass. Its step scatters from glass to glass by 0.6 to 1.2 V, depending on the layer, so only the mean of many is a prediction. A state's shares are as the DFT code divides it among the atoms, and another division would give other shares.", "zero_of_the_shifts": "The blank only adds HfO₂ to HfO₂, which should shift nothing, yet its vacuum step lies 0.41 ± 0.05 V from that of the stack with no layer, for an unknown cause. So the zero of these shifts is unsure by about that much, and those from the blank were mostly more negative than the measured ones.", "threshold_shift_of_all_cells_V": {"mean": -0.987, "standard_error": 0.062, "cells": 127, "mean_from_the_stack_with_no_layer": -0.577}, "r2SCAN": {"vacuum_step_hafnia_less_silica_eV": -0.369, "slab_gap_eV": 3.037, "highest_filled_state_shares": {"Si": 0.0, "O": 0.8, "Hf": 0.02, "Bi": 0.18}, "lowest_empty_state_shares": {"Si": 0.0, "O": 0.47, "Hf": 0.02, "Bi": 0.5}, "threshold_shift_V": -1.085, "largest_force_left_eV_per_angstrom": 0.07, "dopants": {"Bi": {"effective_coordination_number": 3.46, "oxygen_bond_angstrom": 2.165, "share_of_its_oxygens_on_Si": 0.3, "share_of_its_oxygens_on_Hf": 0.41}}, "Si_O_Si_bridges": 44, "oxygens_on_one_Si": 8, "O_O_bonds": 0}, "structure_from_the_learned_potentials": {"cell_angstrom": [10.5, 10.5, 31.0], "elements": "Si O Si O O O O O O Si O O Si O O O Si O O O Si O O O Si O O O O O Si O Si Si Si Si Si Si O O O O O Si Si O O O Si O O Si O Si Si O O Si O Si O O O O Si O O O O O Si O O O O Hf O O O O Hf O O Hf O Hf Hf O O O O O Hf O Hf O Hf O Hf Hf Hf O Hf O Hf O Hf O Hf O O Hf O O Hf O Hf O O O O O O Hf Hf Hf Hf O O O O Hf O O O O O O O O O Hf O O O O Bi O O O Bi Bi O O Bi O Bi Bi Bi Bi Bi O Bi O O O O Bi O O O O Bi O", "tags": "110101100111101110000000111110101111000111001001001010011001101110010001122221121222121211112112111212122211222112112211121112211222222211112212111111111111111111111111111111", "positions_angstrom": [[8.286, 4.623, 13.234], [9.307, 3.443, 12.735], [9.562, 9.841, 6.392], [10.473, 6.886, 10.669], [8.583, 8.67, 5.784], [2.763, 6.351, 12.463], [9.432, 9.316, 19.899], [3.155, 3.699, 7.947], [9.185, 4.072, 5.687], [5.764, 4.574, 11.486], [2.011, 0.478, 9.707], [2.863, 1.74, 11.778], [7.979, 8.667, 9.417], [2.905, 9.26, 7.68], [4.435, 9.901, 9.438], [8.576, 2.52, 10.316], [2.83, 9.663, 9.225], [1.441, 1.63, 7.383], [7.373, 2.01, 5.867], [2.531, 6.176, 7.397], [7.741, 3.559, 6.318], [5.068, 5.57, 7.677], [2.299, 7.861, 5.456], [6.284, 1.317, 8.138], [1.671, 1.703, 10.696], [1.421, 2.97, 9.719], [9.6, 9.009, 9.443], [2.256, 6.169, 16.033], [7.637, 1.558, 14.994], [8.574, 0.166, 7.409], [5.761, 0.387, 9.48], [7.752, 3.458, 7.974], [4.387, 1.154, 12.074], [7.886, 3.769, 9.534], [9.241, 2.148, 11.743], [8.098, 0.374, 13.961], [7.122, 0.737, 6.882], [2.515, 6.272, 5.78], [0.587, 4.054, 7.403], [4.855, 1.395, 16.11], [8.388, 1.0, 12.468], [3.308, 5.682, 9.781], [2.121, 0.061, 5.479], [1.067, 1.28, 5.814], [8.966, 6.337, 10.867], [4.037, 5.784, 5.303], [10.129, 0.573, 5.48], [1.875, 8.52, 9.919], [3.575, 5.255, 8.231], [0.416, 9.106, 6.904], [8.783, 5.071, 9.884], [7.108, 8.424, 6.483], [6.393, 4.054, 10.102], [5.492, 5.781, 6.116], [1.964, 9.177, 6.354], [7.029, 9.917, 9.832], [0.276, 1.589, 11.552], [1.657, 3.068, 8.119], [7.347, 8.009, 8.043], [3.694, 5.672, 11.36], [7.867, 7.485, 10.535], [6.373, 9.893, 6.324], [5.35, 1.334, 10.734], [4.205, 4.112, 11.699], [0.322, 8.468, 10.44], [0.985, 2.749, 5.105], [1.237, 5.369, 5.231], [6.784, 4.238, 12.684], [6.233, 7.219, 5.85], [6.572, 4.59, 5.79], [0.334, 4.105, 5.802], [8.765, 5.965, 12.438], [2.41, 3.929, 20.283], [2.343, 8.197, 24.075], [0.58, 3.263, 25.89], [4.092, 7.083, 24.361], [5.837, 5.676, 23.876], [3.748, 10.228, 18.057], [2.227, 1.414, 20.08], [7.596, 0.456, 25.827], [5.904, 0.016, 21.77], [4.088, 3.267, 25.888], [0.586, 0.454, 25.832], [4.085, 1.832, 24.363], [1.378, 8.337, 14.458], [0.592, 7.08, 24.368], [9.298, 5.42, 21.762], [7.584, 3.266, 25.886], [7.559, 4.244, 22.012], [5.818, 3.971, 20.164], [0.541, 9.522, 21.966], [0.564, 3.203, 18.402], [9.334, 4.416, 25.463], [9.388, 1.557, 20.317], [5.886, 5.383, 21.798], [2.33, 0.42, 23.878], [9.366, 0.178, 21.732], [2.288, 6.668, 20.243], [7.641, 2.762, 20.492], [2.334, 4.415, 25.463], [2.322, 0.132, 21.749], [5.836, 2.948, 24.068], [0.638, 8.022, 20.548], [4.084, 5.707, 25.829], [0.582, 1.83, 24.361], [4.098, 8.515, 25.89], [7.619, 7.994, 20.282], [0.568, 4.322, 21.974], [5.837, 4.417, 25.457], [7.591, 8.516, 25.888], [5.842, 8.2, 24.066], [4.047, 8.073, 20.438], [0.662, 1.574, 22.194], [9.335, 5.676, 23.882], [2.354, 5.382, 21.782], [5.841, 1.414, 20.336], [9.345, 9.668, 25.459], [9.345, 8.198, 24.074], [4.143, 4.3, 22.059], [4.176, 7.45, 18.301], [7.702, 9.48, 21.79], [0.596, 8.512, 25.895], [4.864, 8.293, 15.354], [4.103, 2.799, 20.62], [0.524, 2.903, 20.501], [7.587, 1.832, 24.357], [5.844, 9.665, 25.458], [7.53, 6.808, 22.133], [4.101, 9.545, 21.966], [5.839, 0.423, 23.876], [7.583, 5.708, 25.835], [7.592, 7.083, 24.362], [4.088, 0.456, 25.831], [2.333, 2.944, 24.078], [9.34, 0.422, 23.871], [2.328, 5.672, 23.88], [0.759, 7.946, 18.356], [3.972, 1.553, 22.203], [4.128, 6.848, 22.13], [7.646, 2.363, 18.416], [0.586, 5.705, 25.84], [2.343, 9.665, 25.463], [7.606, 1.516, 22.207], [9.334, 2.95, 24.07], [5.11, 1.952, 13.236], [5.879, 6.557, 20.081], [0.872, 10.137, 13.53], [4.121, 10.108, 12.526], [5.827, 9.127, 20.179], [6.997, 9.716, 13.859], [1.004, 5.835, 17.816], [9.589, 9.165, 17.688], [6.815, 5.196, 17.306], [0.154, 9.205, 11.858], [5.674, 0.793, 17.992], [8.187, 4.832, 14.792], [1.287, 6.323, 14.137], [5.358, 8.571, 13.33], [9.372, 2.525, 17.214], [3.262, 8.477, 16.704], [5.864, 2.755, 14.957], [4.237, 2.444, 18.528], [7.85, 6.597, 16.219], [9.272, 4.044, 20.224], [0.619, 6.819, 22.241], [9.856, 6.077, 16.574], [9.397, 6.787, 20.292], [5.09, 5.366, 18.412], [7.751, 7.942, 18.231], [10.357, 0.688, 17.584], [5.305, 6.175, 11.448], [2.342, 9.188, 20.263], [2.4, 1.454, 17.913], [9.51, 10.252, 14.505]]}, "structure_after_r2SCAN": {"cell_angstrom": [10.5, 10.5, 31.0], "elements": "Si O Si O O O O O O Si O O Si O O O Si O O O Si O O O Si O O O O O Si O Si Si Si Si Si Si O O O O O Si Si O O O Si O O Si O Si Si O O Si O Si O O O O Si O O O O O Si O O O O Hf O O O O Hf O O Hf O Hf Hf O O O O O Hf O Hf O Hf O Hf Hf Hf O Hf O Hf O Hf O Hf O O Hf O O Hf O Hf O O O O O O Hf Hf Hf Hf O O O O Hf O O O O O O O O O Hf O O O O Bi O O O Bi Bi O O Bi O Bi Bi Bi Bi Bi O Bi O O O O Bi O O O O Bi O", "tags": "110101100111101110000000111110101111000111001001001010011001101110010001122221121222121211112112111212122211222112112211121112211222222211112212111111111111111111111111111111", "positions_angstrom": [[8.592, 4.532, 13.091], [9.428, 3.298, 12.442], [9.562, 9.841, 6.392], [10.62, 6.813, 10.363], [8.583, 8.67, 5.784], [2.922, 6.448, 12.401], [10.108, 9.064, 19.446], [3.155, 3.699, 7.947], [9.185, 4.072, 5.687], [5.918, 4.59, 11.548], [2.33, 0.581, 9.644], [2.988, 1.776, 11.81], [8.058, 8.634, 9.404], [2.905, 9.26, 7.68], [4.585, 9.758, 9.385], [8.742, 2.344, 10.103], [2.966, 9.668, 9.213], [1.441, 1.63, 7.383], [7.373, 2.01, 5.867], [2.531, 6.176, 7.397], [7.741, 3.559, 6.318], [5.068, 5.57, 7.677], [2.299, 7.861, 5.456], [6.284, 1.317, 8.138], [1.843, 1.711, 10.676], [1.468, 2.975, 9.728], [9.669, 9.029, 9.413], [2.703, 5.925, 15.839], [7.944, 1.559, 14.749], [8.574, 0.166, 7.409], [5.837, 0.332, 9.459], [7.752, 3.458, 7.974], [4.532, 1.198, 12.071], [7.99, 3.667, 9.528], [9.39, 1.96, 11.536], [8.411, 0.313, 13.81], [7.122, 0.737, 6.882], [2.515, 6.272, 5.78], [0.587, 4.054, 7.403], [5.279, 0.987, 15.72], [8.525, 0.818, 12.251], [3.381, 5.671, 9.781], [2.121, 0.061, 5.479], [1.067, 1.28, 5.814], [9.152, 6.257, 10.734], [4.037, 5.784, 5.303], [10.129, 0.573, 5.48], [1.962, 8.621, 9.958], [3.575, 5.255, 8.231], [0.416, 9.106, 6.904], [8.907, 4.961, 9.817], [7.108, 8.424, 6.483], [6.558, 3.919, 10.235], [5.492, 5.781, 6.116], [1.964, 9.177, 6.354], [7.122, 9.89, 9.84], [0.428, 1.391, 11.428], [1.657, 3.068, 8.119], [7.347, 8.009, 8.043], [3.845, 5.716, 11.342], [8.02, 7.405, 10.477], [6.373, 9.893, 6.324], [5.384, 1.292, 10.662], [4.344, 4.174, 11.753], [0.395, 8.417, 10.374], [0.985, 2.749, 5.105], [1.237, 5.369, 5.231], [6.974, 4.406, 12.763], [6.233, 7.219, 5.85], [6.572, 4.59, 5.79], [0.334, 4.105, 5.802], [9.094, 5.882, 12.31], [3.144, 3.708, 19.753], [3.08, 7.954, 23.568], [1.317, 3.02, 25.383], [4.829, 6.84, 23.854], [6.574, 5.434, 23.368], [4.442, 9.965, 17.732], [2.991, 1.199, 19.571], [8.333, 0.214, 25.319], [6.631, -0.212, 21.277], [4.825, 3.024, 25.381], [1.323, 0.211, 25.325], [4.822, 1.589, 23.856], [1.406, 8.196, 14.522], [1.329, 6.837, 23.861], [10.039, 5.163, 21.252], [8.32, 3.023, 25.378], [8.308, 3.997, 21.499], [6.56, 3.719, 19.67], [1.256, 9.302, 21.495], [1.253, 2.946, 17.851], [10.071, 4.173, 24.956], [10.135, 1.309, 19.806], [6.617, 5.115, 21.307], [3.067, 0.177, 23.371], [10.078, -0.058, 21.235], [3.002, 6.434, 19.735], [8.387, 2.526, 19.957], [3.07, 4.172, 24.956], [3.051, -0.085, 21.251], [6.572, 2.705, 23.561], [1.356, 7.82, 20.096], [4.821, 5.464, 25.322], [1.318, 1.587, 23.854], [4.835, 8.272, 25.382], [8.337, 7.753, 19.825], [1.302, 4.07, 21.447], [6.574, 4.174, 24.95], [8.328, 8.273, 25.38], [6.579, 7.957, 23.559], [4.775, 7.852, 19.985], [1.404, 1.344, 21.679], [10.072, 5.433, 23.375], [3.083, 5.142, 21.275], [6.568, 1.142, 19.784], [10.082, 9.425, 24.952], [10.082, 7.955, 23.567], [4.869, 4.047, 21.543], [4.878, 7.264, 17.843], [8.414, 9.24, 21.338], [1.333, 8.27, 25.388], [5.266, 7.942, 14.906], [4.829, 2.554, 20.105], [1.272, 2.647, 19.979], [8.324, 1.589, 23.85], [6.581, 9.422, 24.951], [8.27, 6.556, 21.612], [4.838, 9.31, 21.483], [6.576, 0.18, 23.368], [8.32, 5.466, 25.328], [8.328, 6.84, 23.855], [4.825, 0.214, 25.324], [3.07, 2.701, 23.571], [10.077, 0.18, 23.364], [3.065, 5.429, 23.372], [1.473, 7.788, 17.916], [4.735, 1.31, 21.689], [4.834, 6.601, 21.651], [8.414, 2.042, 17.9], [1.323, 5.462, 25.333], [3.08, 9.422, 24.956], [8.325, 1.285, 21.677], [10.071, 2.707, 23.562], [5.36, 2.113, 13.07], [6.518, 6.319, 19.624], [1.19, 9.92, 13.377], [4.341, 10.176, 12.609], [6.564, 8.9, 19.686], [7.411, 9.565, 13.891], [1.409, 5.598, 17.576], [10.322, 8.935, 17.21], [7.302, 5.03, 16.877], [0.168, 8.947, 11.875], [6.386, 0.445, 17.565], [8.802, 4.638, 14.642], [1.439, 6.17, 14.133], [5.769, 8.589, 13.026], [10.139, 2.129, 16.692], [3.778, 8.24, 16.379], [6.148, 2.652, 14.894], [5.02, 2.226, 18.009], [8.314, 6.505, 15.87], [10.012, 3.804, 19.691], [1.346, 6.573, 21.739], [10.423, 6.138, 16.161], [10.153, 6.521, 19.759], [5.622, 5.153, 18.005], [8.402, 7.66, 17.795], [11.278, 0.367, 17.169], [5.47, 6.187, 11.354], [3.058, 8.953, 19.816], [3.207, 1.214, 17.347], [9.9, 10.415, 14.361]]}, "run_times": ["melt and quench of 2 cells with the learned potential PET-MAD, 64 runs (174 atoms): 2,103 to 5,799 s each on 4 vCPUs (AMD EPYC, Intel Xeon).", "r²SCAN relaxation, 127 runs (174 atoms): 125 to 728 s each on 16 vCPUs (AMD EPYC, Intel Xeon).", "HSE06 single point, 4 runs (174 atoms): 515 to 901 s each on 16 vCPUs (AMD EPYC)."]}